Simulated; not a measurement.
{"formula": "CsAs4O6I", "space_group": "P6/mmm", "property": "lattice thermal conductivity", "of": {"temperature_K": 600}, "method": {"name": "the phonons' Boltzmann equation with three-phonon, four-phonon and isotope scattering, and wave-like tunnelling between branches, on forces from r²SCAN+rVV10", "program": "The DFT code, phono3py 4.13 and FourPhonon 1.3, with our own scripts for the force constants", "known_error": "In our test of r²SCAN+rVV10 near 300 K on 14 crystals of layers or chains, and none of molecules, it was typically a factor of 1.4 from the measured value, and mostly too high."}, "notes": ["The crystal is taken as perfectly ordered, and any mixing of its elements on one kind of site, as in a solid solution, would usually lower the conductivity, and greatly if their masses differ widely.", "The conductivity is a mean over directions, for the perfect lattice as it is at 0 K, whether or not that survives to this temperature.", "The force constants were fitted to the forces in 62 randomly displaced supercells, with Born charges found by perturbation theory with r²SCAN.", "Across weak bonds the value is the least sure: in three layered crystals, other random supercells moved it by 11 to 24%, and the ratio of the best direction to the worst by up to 37%.", "The strongest bonds set the cubic forces' share, which says little of a loosely held atom.", "The carriers' medians are weighted by the heat that each mode carries, and that of the free path needn't be the product of the other two. These medians follow whichever modes still carry the heat, so more scattering can raise them.", "The carriers' speed along a direction is only its part that way, and the figures that name no direction are of the mean.", "Branches are counted from the lowest at each wavevector.", "The phonons' mesh has 847 wavevectors, and a listed mode's share of the heat is that of all its equivalent wavevectors together. The modes nearest Γ also stand for the longer waves that the mesh misses, so their shares, and those of the lowest frequencies, depend on the mesh. The four-phonon rates are sampled at random, so the lifetime and share of a mode that is scattered mostly that way can be far off.", "Tunnelling between branches is in the conductivity, and is left out of the shares of the heat and of the medians.", "Wavevectors q are in the reciprocal axes of the conventional cell.", "The values leave out spin–orbit coupling.", "The remaining notes are on the crystal's structure and ground state.", "The gap in r²SCAN+rVV10 is typically 20 to 30% too narrow, by our tests."], "caution": "Some of these results are doubtful; see the notes after them.", "values": {"conductivity_W_per_m_K": 2.7, "conductivity_by_axis_W_per_m_K": {"a": 3.7, "b": 3.7, "c": 0.65}, "isotopically_pure_conductivity_W_per_m_K": 2.7, "conductivity_in_100_nm_grains_W_per_m_K": 2.4, "conductivity_by_axis_within_one_100_nm_grain_W_per_m_K": {"a": 3.3, "b": 3.3, "c": 0.48}, "frequency_below_which_heat_is_carried_in_100_nm_grains_cm-1": {"50%": 113, "90%": 226}, "percent_of_heat_by_the_lowest_three_branches_in_100_nm_grains": 22, "lattice_thermal_diffusivity_mm2_per_s": 1.3, "isochoric_heat_capacity_MJ_per_m3_K": 1.99, "heat_carriers": {"median_free_path_nm": 5.6, "median_speed_km_per_s": 2.7, "median_lifetime_ps": 1.9, "percent_of_heat_capacity_that_carries_half_the_heat": 6.0}, "heat_carriers_along_the_best_direction": {"median_speed_km_per_s": 2.4, "median_lifetime_ps": 1.8, "percent_of_heat_capacity_that_carries_half_the_heat": 3.5}, "heat_carriers_along_the_worst_direction": {"median_speed_km_per_s": 1.5, "median_lifetime_ps": 8.0, "percent_of_heat_capacity_that_carries_half_the_heat": 0.27}, "frequency_below_which_heat_is_carried_cm-1": {"50%": 104, "90%": 220}, "percent_of_heat_by_frequency_cm-1": {"0 to 50": 29, "50 to 100": 17, "100 to 150": 22, "150 to 200": 19, "200 to 250": 7, "250 to 300": 2, "300 to 350": 0, "over 350": 5}, "percent_of_heat_by_branch": {"1": 6, "2": 10, "3": 13, "4": 2, "5": 1, "6": 1, "7 to 36": 67}, "modes_that_carry_the_most_heat": [{"branch": 3, "at": "q = (1/11, 0, 0)", "equivalent_wavevectors": 6, "frequency_cm-1": 36, "speed_km_per_s": 4.6, "lifetime_ps": 17, "percent_of_heat": 3.7}, {"branch": 3, "at": "q = (1/11, 0, 1/7)", "equivalent_wavevectors": 12, "frequency_cm-1": 38, "speed_km_per_s": 4.4, "lifetime_ps": 11, "percent_of_heat": 3.4}, {"branch": 2, "at": "q = (1/11, 0, 0)", "equivalent_wavevectors": 6, "frequency_cm-1": 20, "speed_km_per_s": 2.7, "lifetime_ps": 38, "percent_of_heat": 2.9}, {"branch": 3, "at": "q = (0, 0, 1/7)", "equivalent_wavevectors": 2, "frequency_cm-1": 13, "speed_km_per_s": 2.5, "lifetime_ps": 120, "percent_of_heat": 2.0}, {"branch": 2, "at": "q = (1/11, 0, 1/7)", "equivalent_wavevectors": 12, "frequency_cm-1": 22, "speed_km_per_s": 2.6, "lifetime_ps": 18, "percent_of_heat": 2.0}, {"branch": 3, "at": "q = (1/11, 0, 2/7)", "equivalent_wavevectors": 12, "frequency_cm-1": 42, "speed_km_per_s": 3.7, "lifetime_ps": 6.5, "percent_of_heat": 1.1}, {"branch": 1, "at": "q = (1/11, 0, 1/7)", "equivalent_wavevectors": 12, "frequency_cm-1": 17, "speed_km_per_s": 2.0, "lifetime_ps": 16, "percent_of_heat": 1.0}, {"branch": 2, "at": "q = (1/11, 1/11, 1/7)", "equivalent_wavevectors": 12, "frequency_cm-1": 36, "speed_km_per_s": 2.5, "lifetime_ps": 10, "percent_of_heat": 0.9}], "heat_capacity_weighted_anharmonic_linewidth_percent_of_frequency": 4.4, "cubic_forces_at_classical_thermal_displacements_percent_of_harmonic": 21, "four_phonon_percent_of_heat_carrying_phonons_scattering": 19, "tunnelling_percent_of_conductivity": 10}, "structure": {"cell": {"a": 5.3, "c": 9.621}, "sites": [["Cs", "1a", 0, 0, 0], ["As", "4h", "1/3", "2/3", 0.2981], ["O", "6i", 0.5, 0, 0.1973], ["I", "1b", 0, 0, 0.5]], "relaxed_in": "r²SCAN+rVV10", "starting_structure": "a calculated one, made by putting other elements into a structure from the Materials Project or the Crystallography Open Database and relaxing it with the learned potential PET-OMat"}, "ground_state": {"method": "r²SCAN+rVV10", "program": "dft", "energy_above_hull_meV_per_atom": 0, "magnetic_order": "none"}, "notes_on_the_results": {"notes": ["The conductivity would be 25% higher without four-phonon scattering, and 3% lower in the relaxation-time approximation.", "Our own correction for the longest sound waves, which phono3py's mesh samples poorly, gives 6% of the conductivity.", "The grains' walls are taken to scatter every phonon. The conductivity in grains includes 0.26 W/(m K) of tunnelling, which was calculated again with the walls' scattering added to the modes' widths. The values by axis within one grain include tunnelling.", "Tunnelling isn't calculated again for the mean values without four-phonon scattering and with one isotope of each element, but is held at 0.26 W/(m K).", "By the fitted force constants, the lowest optical mode at Γ is 54 cm⁻¹, moving the atoms mostly perpendicular to c, with 78% of its kinetic energy on As and 22% on O; and the lowest mode of the waves that double the cell, at A, is 33 cm⁻¹, moving the atoms mostly perpendicular to c, with 53% of its kinetic energy on As, 31% on I and 16% on O. Under 40 cm⁻¹ the fit can be off by tens of cm⁻¹, and can hide a weak instability. A mode can be low because its atoms are heavy, so these shares needn't show which atom is held most loosely.", "At 600 K its phonons are strongly damped. Heat then also shifts their frequencies, which is left out, and can change the value by a third or more.", "A separate calculation of its harmonic spectrum, by frozen waves, found no imaginary mode at its own wavevectors."]}, "run_times": {"this_property": ["Drawing of randomly displaced supercells: 1 s on 4 vCPUs (AMD EPYC).", "r²SCAN+rVV10 single point, 60 runs: from 4 s (36 atoms, 2×2×2 k-mesh) to 30 s (60 atoms, 6 k-points) on 16 vCPUs, summing to 11 min.", "r²SCAN+rVV10 single point, 6 runs (36 atoms, 6 k-points): 20 to 32 s each on 4 vCPUs (Intel Xeon), summing to 2.8 min.", "r²SCAN DFPT permittivity and Born charges with their ground state (12 atoms, 75 k-points, further k-points of its own for the field's response): 9 s on 16 vCPUs (AMD EPYC).", "phono3py and FourPhonon, phonon Boltzmann transport with three-phonon scattering and randomly sampled four-phonon processes, after a fit of force constants to given forces (12 atoms, 847 three-phonon q-points): 2.0 min on 16 vCPUs (AMD EPYC).", "Together these used 3.6 vCPU-hours."]}}